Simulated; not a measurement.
{"formula": "In7Sn3Bi2", "space_group": "P2/m", "property": "relaxed structure and formation energy", "method": {"name": "r²SCAN", "program": "dft", "known_error": "On alloys and other crystals with few anions or none in our tests, it missed measured formation enthalpies by 0.05 eV per atom and volumes by 1.5% on average. Its competing phases and elements may have used any of our builds. Put on one zero, their energies agreed within 0.13 meV per atom in nine of ten, but about one magnetic run in fifty ended in another state."}, "notes": ["DFT took every step of the relaxation. No distortion of lower symmetry was looked for, except any that an order of spins or orbitals brings, so the crystal may be unstable against one.", "The hull is built from a list of measured and predicted phases of these elements, in the same method. Most of those were relaxed by a learned potential and then loosely by DFT, which in a few left the potential's cell as it was.", "Without spin–orbit coupling, which lowers free atoms of Tl, Pb, Bi and Po, the cohesive energy is too high.", "The states at the Fermi level are averaged over about 0.1 eV.", "A label such as In1 counts that element's sites, in the structure's order.", "The formation energy is relative to tetragonal In, grey Sn and rhombohedral Bi.", "Our list of phases has no other structure of this formula, so none was compared.", "r²SCAN puts grey tin, the reference for Sn, about 0.1 eV per atom too far below white tin, the metal (against the real difference in Mehl et al., arXiv:2010.07168). So a metal's formation energy can be about 0.1 eV too high for each Sn atom, as our fit to measured intermetallics also finds, with a wide scatter. That changes its energy above the hull only where elemental Sn is a competing phase."], "caution": "Some of these results are doubtful; see the notes after them.", "values": {"formation_energy_eV_per_atom": 0.074, "energy_above_hull_meV_per_atom": 111, "cohesive_energy_eV_per_atom": 2.52, "band_gap_eV": 0.0, "states_at_fermi_level_per_eV_per_atom": 0.45, "unenhanced_sommerfeld_coefficient_mJ_per_K2_per_mol_of_atoms": 1.07, "density_g_per_cm3": 7.74, "volume_Å3_per_atom": 28.22, "magnetic_order": "none", "formation_energy_with_spin_orbit_eV_per_atom": 0.075, "band_gap_with_spin_orbit_eV": 0.0, "states_at_fermi_level_with_spin_orbit_per_eV_per_atom": 0.44, "dimensions_of_bonding": 3, "is_polar": false, "nearest_neighbours_Å": {"In–In": 3.0, "In–Sn": 3.08, "In–Bi": 3.12, "Sn–Sn": 3.24}, "neighbours": {"In1": "8 In (2 at 3.24, 2 at 3.29 and 4 at 3.38 Å) and 4 Sn at 3.37 Å [cuboctahedron]", "In2": "1 Bi at 3.12 Å, 8 In (2 at 3.24, 2 at 3.36 and 4 at 3.38 Å) and 1 Sn at 3.27 Å", "In3": "3 Sn (1 at 3.08 and 2 at 3.40 Å) and 7 In at 3.24 to 3.38 Å", "In4": "4 In (2 at 3.00 and 2 at 3.24 Å), 2 Sn at 3.20 Å and 1 Bi at 3.25 Å", "Sn1": "2 Sn at 3.24 Å and 10 In (2 at 3.27, 4 at 3.37 and 4 at 3.40 Å) [cuboctahedron]", "Sn2": "3 In (1 at 3.08 and 2 at 3.20 Å), 2 Sn at 3.24 Å and 4 Bi (2 at 3.36 and 2 at 3.37 Å)", "Bi": "2 In at 3.12 and 3.25 Å, 2 Bi at 3.24 Å and 4 Sn (2 at 3.36 and 2 at 3.37 Å)"}, "lowest_mixture_of_other_formulas": [{"formula": "In", "space_group": "Cmce", "share_of_atoms": 0.417, "formation_energy_eV_per_atom": -0.019, "lies_below_the_elements_reference": true, "structure_is_by_analogy": true}, {"formula": "InBi", "space_group": "F-43m", "share_of_atoms": 0.333, "formation_energy_eV_per_atom": -0.087, "structure_is_from": "the Materials Project"}, {"formula": "Sn", "share_of_atoms": 0.25}], "energy_above_that_mixture_meV_per_atom": 111, "lower_form_from_a_second_start": {"space_group": "P2/m", "cell": {"a": 5.734, "b": 3.244, "c": 18.521, "beta": 98.85}, "sites": [["In", "1a", 0, 0, 0], ["In", "2n", 0.4157, -0.5, 0.8355], ["In", "2m", 0.0858, 0, 0.1666], ["In", "2n", 0.2412, 0.5, 0.4824], ["Sn", "1e", 0.5, 0.5, 0], ["Sn", "2m", 0.1679, 0, 0.3329], ["Bi", "2n", 0.3305, 0.5, 0.6652]]}}, "structure": {"cell": {"a": 5.904, "b": 3.243, "c": 17.704, "beta": 87.72}, "sites": [["In", "1a", 0, 0, 0], ["In", "2n", 0.2133, -0.5, 0.8455], ["In", "2m", 0.2848, 0, 0.1558], ["In", "2n", 0.2516, 0.5, 0.4853], ["Sn", "1e", 0.5, 0.5, 0], ["Sn", "2m", 0.2678, 0, 0.3296], ["Bi", "2n", 0.233, 0.5, 0.6691]], "relaxed_in": "r²SCAN", "before_relaxation": {"source": "a calculated one from the Alexandria database", "space_group": "P2/m", "cell": {"a": 5.846, "b": 3.447, "c": 17.132, "beta": 93.67}, "sites": [["In", "1a", 0, 0, 0], ["In", "2m", 0.3763, 0, 0.8392], ["In", "2n", 0.1232, 0.5, 0.1636], ["In", "2n", 0.2472, 0.5, 0.4789], ["Sn", "1e", 0.5, 0.5, 0], ["Sn", "2m", 0.3124, 0, 0.3228], ["Bi", "2n", 0.1911, 0.5, 0.6703]]}}, "notes_on_the_results": {"notes": ["The values with spin–orbit coupling rest on a further run, with no atom moved. All the others leave it out. The coupling's change in the states at the Fermi level is only rough, above all near a band's edge, since its tetrahedra aren't corrected for the bands' curvature.", "Started from a learned potential's guess instead, DFT relaxes the crystal into another form, with space group P2/m and 28.37 Å³ per atom, which is 4 meV per atom lower.", "Neighbours in that form: In1 has 4 In (2 at 3.05 and 2 at 3.24 Å) and 4 Sn at 3.29 Å. In2 has 1 Sn at 3.01 Å, 1 Bi at 3.12 Å and 6 In (2 at 3.24, 2 at 3.29 and 2 at 3.30 Å). In3 has 1 Sn at 3.04 Å and 7 In at 3.05 to 3.30 Å. In4 has 4 In (2 at 2.94 and 2 at 3.24 Å), 2 Sn at 3.18 Å and 1 Bi at 3.35 Å. Sn1 has 6 In (2 at 3.01 and 4 at 3.29 Å) and 2 Sn at 3.24 Å. Sn2 has 3 In (1 at 3.04 and 2 at 3.18 Å), 2 Sn at 3.24 Å and 4 Bi (2 at 3.29 and 2 at 3.30 Å). Bi has 2 In at 3.12 and 3.35 Å, 2 Bi at 3.24 Å and 4 Sn (2 at 3.29 and 2 at 3.30 Å).", "The other values and the later notes are of the crystal, and not of that form.", "The InBi in the mixture lies 63 meV per atom below a measured form, which is in space group P4/nmm (COD 9008957).", "No moments survive from a start with parallel spins."]}, "run_times": {"relaxation_and_ground_state": ["The learned potential PET-MAD, first guess at the structure, which DFT may not use (12 atoms): 16 s on 4 vCPUs (AMD EPYC).", "r²SCAN single point, 4 runs (12 atoms): from 9 s (108 k-points, light settings) to 25 s (30 k-points, spin-polarised) on 4 vCPUs, summing to 74 s.", "r²SCAN single point, 3 runs (12 atoms): from 6 s (108 k-points, spin-polarised, light settings) to 13 s (280 k-points) on 16 vCPUs (AMD EPYC), summing to 28 s.", "r²SCAN relaxation, unconverged (12 atoms, 140 k-points, 30 steps): 96 s on 16 vCPUs (AMD EPYC).", "r²SCAN relaxation, 7 runs (12 atoms): from 10 s (48 k-points, 10 steps) to 34 s (140 k-points, 10 steps) on 16 vCPUs (AMD EPYC), summing to 2.4 min.", "r²SCAN single point with band energies (12 atoms, 144 k-points, bands at 195 k-points): 17 s on 16 vCPUs (AMD EPYC).", "r²SCAN single point with density of states (12 atoms, 70 k-points, 560-point k-mesh for the density of states): 18 s on 16 vCPUs (AMD EPYC).", "r²SCAN+SOC single point with density of states (12 atoms, 70 k-points, 560-point k-mesh for the density of states): 53 s on 16 vCPUs (AMD EPYC).", "Together these used 1.7 vCPU-hours."]}}